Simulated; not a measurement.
{"material": "amorphous SiO₂/largely crystalline HfO₂ with an oxide layer of 50% Ca and 50% Zr", "family": "dipole layers between amorphous silica and largely crystalline hafnia", "design": {"dopant": "Zr", "codopant": "Ca", "share": 50}, "added_cations_1e14_per_cm2": {"Ca": 3.63, "Zr": 3.63}, "method": "Learned potentials made this structure. NEP89 quenched the two films, and PET-MAD relaxed them, and then, with every mass set to 25 u, melted the middle of the stack at 5000 K, held it at 3200 K for 4.5 ps, cooled it to 1400 K in 9 ps and then to 100 K, and relaxed it. r²SCAN at 500 eV (PAW, Γ point, dipole correction) then relaxed it for up to 12 steps, towards 0.12 eV/Å. Atoms tagged 0 stayed where the potentials put them, and those tagged 2 moved as one body. The undoped stacks' and crystalline oxides' values were calculated beforehand in the DFT code, with the same PAW files. A threshold shift is the vacuum step of a blank, which is the same stack with a layer of HfO₂, less this stack's.", "check_against_measurements": "This method missed its check: for six elements, differences between mean shifts were 0.32 V off, where 0.25 was allowed and predicting no change gives 0.44. That supports a large change's direction, and not its size. The other quantities are unchecked. No measured shift was compared for Ca. No measured shift was compared for Zr.", "limits": "There is no silicon channel, gate metal or fixed charge, and the layer was put at the interface by hand. The potentials have no explicit long-range electrostatics. PET-MAD's energies favour large dipoles more than r²SCAN's do, so it probably exaggerates differences between layers. The slab's free faces can set its gap. The melt's height is fixed by an assumed volume for each oxide, which the added thickness mostly repeats.", "note": "This is one small glass. Its step scatters from glass to glass by 0.6 to 1.2 V, depending on the layer, so only the mean of many is a prediction. A state's shares are as the DFT code divides it among the atoms, and another division would give other shares.", "zero_of_the_shifts": "The blank only adds HfO₂ to HfO₂, which should shift nothing, yet its vacuum step lies 0.26 ± 0.05 V from that of the stack with no layer, for an unknown cause. So the zero of these shifts is unsure by about that much, and those from the blank were mostly more negative than the measured ones.", "threshold_shift_of_all_cells_V": {"mean": -0.482, "standard_error": 0.075, "cells": 127, "mean_from_the_stack_with_no_layer": -0.213}, "r2SCAN": {"vacuum_step_hafnia_less_silica_eV": -1.748, "slab_gap_eV": 3.583, "highest_filled_state_shares": {"Si": 0.03, "O": 0.94, "Hf": 0.0, "Zr": 0.01, "Ca": 0.02}, "lowest_empty_state_shares": {"Si": 0.0, "O": 0.41, "Hf": 0.58, "Zr": 0.01, "Ca": 0.0}, "threshold_shift_V": -0.557, "largest_force_left_eV_per_angstrom": 0.057, "dopants": {"Ca": {"effective_coordination_number": 4.82, "oxygen_bond_angstrom": 2.326, "share_of_its_oxygens_on_Si": 0.76, "share_of_its_oxygens_on_Hf": 0.38}, "Zr": {"effective_coordination_number": 5.71, "oxygen_bond_angstrom": 2.098, "share_of_its_oxygens_on_Si": 0.44, "share_of_its_oxygens_on_Hf": 0.68}}, "Si_O_Si_bridges": 37, "oxygens_on_one_Si": 22, "O_O_bonds": 0}, "structure_from_the_learned_potentials": {"cell_angstrom": [10.5, 10.5, 29.0], "elements": "Si O Si Si Si O O Si O O Si O O O O O Si O Si O O O O Si O Si Si O O O O Si O O O Si Si Si O O O Si Si Si Si O Si O O O O O O Si O O Si O O O O O O O O O Si O O Si O O Hf Hf O O O O Hf O Hf O O O O O O O Hf O O O O Hf Hf O O O Hf Hf O O Hf Hf O O O Hf O O O O O O O Hf Hf O Hf O O O O O O O O Hf O Hf O Hf Hf O O Hf O Hf O Hf O Hf Hf O O Zr Zr Ca Ca O O O O O Zr O O O Ca O Zr Ca O O", "tags": "00010100000110000111010101100011010000111011011010101100001101001110101121222121112211121121222212212221221122112221221111221112121121122122111111111111111111111111", "positions_angstrom": [[4.517, 4.554, 6.284], [3.075, 4.313, 6.977], [4.161, 9.939, 6.301], [6.99, 7.877, 13.356], [8.043, 7.101, 6.366], [4.199, 0.417, 10.388], [4.951, 3.144, 5.627], [3.866, 0.668, 8.782], [1.1, 3.578, 8.644], [8.564, 9.489, 8.732], [5.426, 1.963, 6.644], [10.306, 10.457, 10.422], [0.63, 2.909, 13.028], [9.339, 2.092, 8.372], [1.422, 2.11, 6.536], [8.844, 5.83, 5.77], [1.598, 0.598, 7.117], [6.084, 6.839, 12.397], [3.773, 9.052, 14.545], [0.045, 8.263, 11.865], [9.036, 8.365, 6.428], [3.547, 4.067, 13.165], [6.899, 2.22, 7.21], [0.983, 4.12, 19.031], [2.257, 0.732, 8.596], [5.117, 6.87, 11.093], [8.789, 0.016, 9.965], [7.51, 6.721, 7.864], [4.508, 1.939, 7.998], [8.569, 0.456, 6.475], [2.2, 9.401, 10.916], [0.732, 9.647, 11.51], [5.689, 4.797, 7.391], [6.238, 3.363, 12.412], [2.621, 10.382, 6.082], [6.006, 6.187, 8.163], [9.541, 4.578, 6.486], [8.461, 1.982, 6.991], [4.68, 8.391, 10.75], [5.795, 6.197, 9.766], [6.964, 9.326, 12.797], [9.264, 9.726, 7.265], [5.115, 3.62, 13.524], [2.722, 5.276, 12.363], [1.624, 3.633, 7.091], [7.073, 0.521, 15.451], [10.167, 0.109, 14.005], [5.227, 0.574, 5.829], [5.763, 4.784, 14.492], [0.638, 4.596, 6.226], [1.689, 4.596, 11.32], [5.017, 7.252, 7.442], [8.882, 1.035, 13.728], [3.757, 9.585, 11.303], [9.304, 4.631, 8.119], [4.519, 5.859, 5.293], [5.155, 7.275, 5.816], [0.322, 10.137, 7.31], [7.655, 0.79, 10.615], [3.836, 9.626, 12.954], [6.736, 7.377, 5.432], [1.866, 6.228, 13.368], [4.384, 8.617, 5.394], [4.37, 9.854, 7.94], [0.803, 0.115, 12.82], [9.888, 3.449, 10.596], [0.298, 3.961, 11.905], [8.979, 3.137, 5.969], [3.796, 6.05, 11.46], [10.008, 3.449, 9.004], [4.916, 2.122, 14.183], [9.899, 5.192, 12.492], [3.634, 2.969, 22.187], [9.337, 5.281, 16.677], [8.877, 1.558, 21.702], [3.636, 1.597, 23.661], [1.886, 4.087, 21.885], [3.663, 0.54, 19.83], [0.135, 2.973, 22.182], [7.044, 2.66, 19.99], [5.578, 1.038, 19.528], [8.896, 3.84, 15.272], [5.382, 1.559, 21.701], [3.632, 6.857, 23.632], [4.961, 2.772, 18.599], [8.671, 9.346, 17.268], [5.757, 7.804, 17.543], [1.889, 9.344, 21.873], [1.722, 7.042, 19.411], [3.432, 2.354, 16.363], [7.134, 4.418, 23.706], [0.165, 2.891, 20.021], [3.631, 4.415, 23.707], [0.137, 8.227, 22.153], [5.382, 5.565, 23.271], [8.882, 4.084, 21.89], [2.141, 2.837, 18.826], [3.64, 9.653, 23.691], [8.887, 0.303, 23.279], [6.762, 9.298, 16.475], [5.382, 4.085, 21.895], [0.136, 4.418, 23.7], [7.137, 8.224, 22.157], [3.514, 3.892, 17.661], [0.133, 6.857, 23.625], [5.38, 6.812, 21.679], [6.738, 2.706, 16.681], [5.522, 6.985, 19.384], [5.391, 9.342, 21.876], [1.886, 6.817, 21.675], [10.052, 9.066, 14.558], [6.654, 7.816, 15.012], [7.131, 1.599, 23.663], [0.138, 9.655, 23.691], [0.136, 1.598, 23.652], [8.894, 9.18, 19.237], [3.638, 8.225, 22.155], [7.131, 6.858, 23.634], [6.67, 4.048, 18.29], [1.4, 7.806, 17.576], [0.298, 5.393, 19.911], [6.833, 5.46, 19.851], [8.878, 6.814, 21.676], [7.141, 9.654, 23.696], [3.632, 7.704, 19.912], [5.69, 0.153, 17.724], [4.748, 10.001, 15.415], [1.886, 5.565, 23.264], [7.564, 0.188, 19.623], [7.131, 2.971, 22.188], [10.252, 0.208, 19.674], [5.22, 1.447, 16.115], [8.884, 5.565, 23.266], [0.027, 8.067, 20.07], [7.283, 8.016, 20.004], [5.389, 0.303, 23.28], [1.89, 1.561, 21.7], [8.815, 5.927, 19.774], [8.886, 9.342, 21.874], [1.89, 0.303, 23.277], [9.097, 6.851, 18.129], [1.759, 0.958, 19.458], [0.757, 9.443, 16.433], [4.119, 7.494, 14.835], [1.628, 0.092, 17.719], [8.917, 1.865, 19.438], [5.43, 6.183, 15.968], [2.15, 2.188, 14.36], [2.119, 6.591, 15.639], [10.352, 6.426, 15.402], [7.214, 5.409, 16.77], [2.41, 5.177, 18.918], [5.022, 5.356, 18.139], [3.634, 5.141, 16.11], [8.608, 1.929, 15.716], [8.332, 6.976, 13.379], [2.23, 9.144, 15.128], [9.234, 1.648, 17.538], [7.81, 4.742, 13.248], [8.693, 4.154, 18.63], [10.315, 6.993, 13.403], [6.78, 0.988, 12.692], [0.501, 4.351, 17.468], [0.281, 0.834, 15.365]]}, "structure_after_r2SCAN": {"cell_angstrom": [10.5, 10.5, 29.0], "elements": "Si O Si Si Si O O Si O O Si O O O O O Si O Si O O O O Si O Si Si O O O O Si O O O Si Si Si O O O Si Si Si Si O Si O O O O O O Si O O Si O O O O O O O O O Si O O Si O O Hf Hf O O O O Hf O Hf O O O O O O O Hf O O O O Hf Hf O O O Hf Hf O O Hf Hf O O O Hf O O O O O O O Hf Hf O Hf O O O O O O O O Hf O Hf O Hf Hf O O Hf O Hf O Hf O Hf Hf O O Zr Zr Ca Ca O O O O O Zr O O O Ca O Zr Ca O O", "tags": "00010100000110000111010101100011010000111011011010101100001101001110101121222121112211121121222212212221221122112221221111221112121121122122111111111111111111111111", "positions_angstrom": [[4.517, 4.554, 6.284], [3.075, 4.313, 6.977], [4.161, 9.939, 6.301], [6.832, 8.004, 13.118], [8.043, 7.101, 6.366], [4.199, 0.479, 10.382], [4.951, 3.144, 5.627], [3.866, 0.668, 8.782], [1.1, 3.578, 8.644], [8.564, 9.489, 8.732], [5.426, 1.963, 6.644], [10.252, 10.689, 10.299], [0.508, 3.057, 13.019], [9.339, 2.092, 8.372], [1.422, 2.11, 6.536], [8.844, 5.83, 5.77], [1.598, 0.598, 7.117], [5.852, 6.916, 12.317], [3.58, 9.159, 14.4], [-0.079, 8.418, 11.616], [9.036, 8.365, 6.428], [3.387, 4.153, 12.965], [6.899, 2.22, 7.21], [0.798, 4.281, 18.725], [2.257, 0.732, 8.596], [4.963, 6.917, 10.97], [8.733, 0.166, 9.843], [7.51, 6.721, 7.864], [4.508, 1.939, 7.998], [8.569, 0.456, 6.475], [2.125, 9.498, 10.75], [0.661, 9.792, 11.325], [5.689, 4.797, 7.391], [6.05, 3.47, 12.15], [2.621, 10.382, 6.082], [6.006, 6.187, 8.163], [9.541, 4.578, 6.486], [8.461, 1.982, 6.991], [4.547, 8.428, 10.593], [5.766, 6.199, 9.752], [6.783, 9.426, 12.495], [9.264, 9.726, 7.265], [4.953, 3.707, 13.292], [2.559, 5.354, 12.177], [1.624, 3.633, 7.091], [6.905, 0.637, 15.168], [10.016, 0.244, 13.755], [5.227, 0.574, 5.829], [5.607, 4.86, 14.26], [0.638, 4.596, 6.226], [1.52, 4.638, 11.174], [5.017, 7.252, 7.442], [8.737, 1.158, 13.426], [3.67, 9.628, 11.194], [9.304, 4.631, 8.119], [4.519, 5.859, 5.293], [5.155, 7.275, 5.816], [0.322, 10.137, 7.31], [7.544, 0.93, 10.401], [3.702, 9.694, 12.823], [6.736, 7.377, 5.432], [1.706, 6.353, 13.139], [4.384, 8.617, 5.394], [4.37, 9.854, 7.94], [0.746, 0.239, 12.656], [9.786, 3.41, 10.576], [0.158, 4.036, 11.844], [8.979, 3.137, 5.969], [3.616, 6.108, 11.239], [10.008, 3.449, 9.004], [4.757, 2.203, 13.937], [9.743, 5.299, 12.306], [3.421, 3.166, 21.868], [9.146, 5.413, 16.373], [8.664, 1.756, 21.382], [3.423, 1.794, 23.342], [1.674, 4.284, 21.566], [3.464, 0.7, 19.525], [-0.078, 3.17, 21.863], [6.831, 2.845, 19.688], [5.386, 1.196, 19.245], [8.696, 3.978, 14.967], [5.169, 1.756, 21.382], [3.419, 7.054, 23.313], [4.781, 2.883, 18.24], [8.55, 9.501, 17.005], [5.589, 7.936, 17.251], [1.676, 9.541, 21.554], [1.529, 7.18, 19.12], [3.248, 2.453, 16.087], [6.921, 4.615, 23.386], [-0.036, 3.083, 19.718], [3.418, 4.612, 23.388], [-0.076, 8.424, 21.834], [5.169, 5.762, 22.952], [8.67, 4.281, 21.571], [1.929, 2.972, 18.511], [3.427, 9.85, 23.372], [8.674, 0.5, 22.96], [6.614, 9.431, 16.209], [5.169, 4.282, 21.576], [-0.077, 4.615, 23.381], [6.924, 8.421, 21.838], [3.311, 4.015, 17.354], [-0.08, 7.054, 23.306], [5.167, 7.009, 21.36], [6.59, 2.839, 16.391], [5.326, 7.139, 19.074], [5.178, 9.539, 21.557], [1.673, 7.014, 21.356], [9.859, 9.195, 14.276], [6.514, 7.961, 14.76], [6.918, 1.796, 23.343], [-0.075, 9.852, 23.372], [-0.077, 1.795, 23.333], [8.708, 9.378, 18.988], [3.425, 8.422, 21.836], [6.918, 7.055, 23.314], [6.48, 4.2, 17.983], [1.203, 7.909, 17.298], [0.11, 5.555, 19.606], [6.644, 5.635, 19.535], [8.665, 7.011, 21.356], [6.928, 9.851, 23.377], [3.432, 7.862, 19.602], [5.567, 0.283, 17.472], [4.554, 10.12, 15.248], [1.673, 5.762, 22.944], [7.385, 0.385, 19.347], [6.918, 3.168, 21.869], [10.048, 0.403, 19.427], [5.06, 1.584, 15.896], [8.671, 5.762, 22.947], [-0.171, 8.238, 19.76], [7.061, 8.218, 19.693], [5.176, 0.5, 22.961], [1.677, 1.758, 21.38], [8.626, 6.08, 19.468], [8.674, 9.539, 21.555], [1.677, 0.5, 22.958], [8.897, 6.968, 17.818], [1.553, 1.099, 19.155], [0.49, 9.523, 16.186], [3.94, 7.608, 14.665], [1.376, 0.185, 17.458], [8.721, 2.058, 19.127], [5.247, 6.291, 15.7], [2.093, 2.134, 14.095], [1.924, 6.691, 15.41], [10.16, 6.6, 15.137], [7.035, 5.546, 16.481], [2.234, 5.316, 18.636], [4.821, 5.488, 17.835], [3.448, 5.239, 15.808], [8.447, 2.064, 15.412], [8.176, 7.114, 13.067], [2.025, 9.246, 14.912], [9.064, 1.818, 17.244], [7.606, 4.886, 12.94], [8.506, 4.303, 18.334], [10.158, 7.133, 13.145], [6.591, 1.092, 12.422], [0.33, 4.518, 17.158], [0.078, 0.937, 15.139]]}, "run_times": ["melt and quench of 2 cells with the learned potential PET-MAD, 64 runs (164 atoms): 1,963 to 5,732 s each on 4 vCPUs (AMD EPYC, Intel Xeon).", "r²SCAN relaxation, 127 runs (164 atoms): 104 to 916 s each on 16 vCPUs (AMD EPYC, Intel Xeon).", "HSE06 single point, 4 runs (164 atoms): 477 to 692 s each on 16 vCPUs (AMD EPYC, Intel Xeon)."]}